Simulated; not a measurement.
{"formula": "Ba3As14", "space_group": "P2_1/c", "property": "electric field gradients and quadrupole couplings", "method": {"name": "r²SCAN+rVV10", "program": "dft", "known_error": "In our tests on 74 crystals, 83 quadrupole couplings of various elements lay typically 10% from the measured ones, and within 25% four times in five, though small ones can be far off."}, "notes": ["The gradients are for atoms at rest. Vzz is the tensor's principal value of largest size. A coupling is the size of eQVzz/h, for the isotope's tabulated quadrupole moment Q (Stone, IAEA, INDC(NDS)-0833, 2021). A site's number counts its element's sites in the structure's order.", "The remaining notes are on the crystal's structure and ground state.", "The gap in r²SCAN+rVV10 is typically 20 to 30% too narrow, by our tests."], "caution": "Some of these results are doubtful; see the notes after them.", "values": {"sites": {"Ba1": {"Vzz_1e21_V_per_m2": 5.15, "asymmetry": 0.77, "isotope": "137Ba", "quadrupole_coupling_size_MHz": 29.4, "highest_NQR_line_MHz": 16.1}, "Ba2": {"Vzz_1e21_V_per_m2": -4.64, "asymmetry": 0.47, "isotope": "137Ba", "quadrupole_coupling_size_MHz": 26.5, "highest_NQR_line_MHz": 13.7}, "As1": {"Vzz_1e21_V_per_m2": 12.4, "asymmetry": 0.55, "Vzz_axis": "at 51° to its shortest bond (to As)", "isotope": "75As", "quadrupole_coupling_size_MHz": 93.6, "highest_NQR_line_MHz": 49.1}, "As2": {"Vzz_1e21_V_per_m2": -27.8, "asymmetry": 0.76, "Vzz_axis": "at 90° to its shortest bond (to As)", "isotope": "75As", "quadrupole_coupling_size_MHz": 209, "highest_NQR_line_MHz": 114}, "As3": {"Vzz_1e21_V_per_m2": -14.4, "asymmetry": 0.82, "Vzz_axis": "at 36° to its shortest bond (to As)", "isotope": "75As", "quadrupole_coupling_size_MHz": 108, "highest_NQR_line_MHz": 59.9}, "As4": {"Vzz_1e21_V_per_m2": -15.6, "asymmetry": 0.71, "Vzz_axis": "at 40° to its shortest bond (to As)", "isotope": "75As", "quadrupole_coupling_size_MHz": 118, "highest_NQR_line_MHz": 63.5}, "As5": {"Vzz_1e21_V_per_m2": -18.4, "asymmetry": 0.23, "Vzz_axis": "at 61° to its shortest bond (to As)", "isotope": "75As", "quadrupole_coupling_size_MHz": 138, "highest_NQR_line_MHz": 69.8}, "As6": {"Vzz_1e21_V_per_m2": -29.0, "asymmetry": 0.63, "Vzz_axis": "at 89° to its shortest bond (to As)", "isotope": "75As", "quadrupole_coupling_size_MHz": 218, "highest_NQR_line_MHz": 116}, "As7": {"Vzz_1e21_V_per_m2": -30.2, "asymmetry": 0.77, "Vzz_axis": "at 89° to its shortest bond (to As)", "isotope": "75As", "quadrupole_coupling_size_MHz": 227, "highest_NQR_line_MHz": 124}}}, "structure": {"cell": {"a": 6.866, "b": 13.671, "c": 12.18, "beta": 124.09}, "sites": [["Ba", "2a", 0, 0, 0], ["Ba", "4e", 0.1816, 0.1565, 0.3742], ["As", "4e", 0.0409, 0.1437, 0.639], ["As", "4e", 0.2587, 0.2213, 0.1322], ["As", "4e", 0.2932, 0.5031, 0.1855], ["As", "4e", 0.3155, 0.079, 0.8724], ["As", "4e", 0.3438, 0.7183, 0.7202], ["As", "4e", 0.3539, 0.686, 0.5265], ["As", "4e", 0.3899, 0.5595, 0.8238]], "relaxed_in": "r²SCAN+rVV10", "starting_structure": "a measured one from the Crystallography Open Database"}, "ground_state": {"method": "r²SCAN+rVV10", "program": "dft", "energy_above_hull_meV_per_atom": 0, "magnetic_order": "none"}, "notes_on_the_results": {"notes": ["By Löwdin's projections, As2's p orbital along the axis of Vzz holds 1.49 electrons, and the two across it 1.02 each on average; As6's p orbital along the axis of Vzz holds 1.49 electrons, and the two across it 1.00 each on average; As7's p orbital along the axis of Vzz holds 1.52 electrons, and the two across it 1.01 each on average. These counts move charge from anions to cations, so they compare only between sites with like neighbours, and to about 0.03 electron. In our tests such counts followed large changes of a gradient, but not always those of about 10%.", "Where the asymmetry is near 1, Vzz's sign and axis say little."]}, "run_times": {"this_property": ["r²SCAN+rVV10 single point with electric field gradients (34 atoms, 54 k-points): 39 s on 16 vCPUs (AMD EPYC).", "r²SCAN+rVV10 single point (34 atoms, 54 k-points): 63 s on 16 vCPUs (AMD EPYC).", "Together these used 27 vCPU-minutes."]}}